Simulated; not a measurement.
{"formula": "LaNi2Pt", "space_group": "R-3m", "property": "electric field gradients and quadrupole couplings", "method": {"name": "r²SCAN", "program": "our DFT code", "known_error": "These runs use's own PAW data, which differ from the ground state's."}, "notes": ["The gradients are for atoms at rest. Vzz is the tensor's principal value of largest size. A coupling is the size of eQVzz/h, for the isotope's tabulated quadrupole moment Q (Stone, IAEA, INDC(NDS)-0833, 2021).", "Spin–orbit coupling is left out, which can move the gradients at and beside Pt. In our tests it moved some heavy elements' by next to nothing, and Bi's in Bi₂Se₃ by over half.", "We haven't compared a gradient at Pt with measurement, so the known error doesn't cover it."], "caution": "Some of these results are doubtful; see the notes after them.", "values": {"sites": {"La": {"Vzz_1e21_V_per_m2": -7.38, "asymmetry": 0.0, "isotope": "139La", "quadrupole_coupling_size_MHz": 36.8, "highest_NQR_line_MHz": 7.88}, "Ni": {"Vzz_1e21_V_per_m2": 4.94, "asymmetry": 0.0, "isotope": "61Ni", "quadrupole_coupling_size_MHz": 19.4, "highest_NQR_line_MHz": 9.68}, "Pt": {"Vzz_1e21_V_per_m2": 31.0, "asymmetry": 0.0, "Vzz_axis": "along c"}}}, "structure": {"cell": {"a": 4.298, "c": 13.938}, "sites": [["La", "3a", 0, 0, 0], ["Ni", "6c", 0, 0, 0.1865], ["Pt", "3b", 0, 0, 0.5]], "relaxed_in": "r²SCAN", "starting_structure": "a calculated one from the Alexandria database"}, "ground_state": {"method": "r²SCAN", "program": "our DFT code", "energy_above_hull_meV_per_atom": 97, "magnetic_order": "none"}, "notes_on_the_results": {"notes": ["By Löwdin's projections in our DFT code, Pt's d orbitals hold 9.04 electrons, and dxy + dx²−y² − (dxz + dyz)/2 − dz² is −0.20, with z along the axis of Vzz. These counts move charge from anions to cations, so they compare only between sites with like neighbours, and to about 0.03 electron. A positive imbalance makes Vzz more positive, but uneven p orbitals, which aren't counted, often outweigh it.", "The gradient at Pt is what is left of large parts that cancel.", "The gradient at Ni is less sure than the known error says. In our repeats of gradients over 0.3 × 10²¹ V/m² that passed our other checks, our DFT code's and VASP's sizes differed by over a quarter at 17 of 48 sites of Ni, against 4% of the sites of most other elements.", "At La and Ni, a coarser mesh of k-points may change the gradient by up to a quarter, or by 0.04 × 10²¹ V/m² where it is small."]}, "run_times": {"this_property": ["Our DFT code, r²SCAN single point with electric field gradients (4 atoms, 15,680 k-points): 4.0 min on 4 vCPUs (Intel Xeon).", "Our DFT code, r²SCAN single point with electric field gradients on a coarser k-mesh as a check (4 atoms, 5,600 k-points): 95 s on 4 vCPUs (Intel Xeon).", "Our DFT code, r²SCAN single point (4 atoms, 3,125 k-points): 37 s on 4 vCPUs (Intel Xeon).", "Together these used 25 vCPU-minutes."]}}